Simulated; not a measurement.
{"formula": "CrSiS3", "space_group": "R-3", "property": "magnetic ordering temperature, exchange couplings and magnons", "method": {"name": "r²SCAN linear response, with a classical Monte Carlo", "program": "The DFT code and UppASD 6.0.2", "known_error": "On insulators it came within a fifth of the measured ordering temperature for 10 of 16 in our first test, but within a quarter for only 3 of 11 in a second, where it gave 0.5 to 5 times the measured one."}, "notes": ["The spins are turned slightly, with all the electrons free to relax, and the energy is mapped on E = −Σ J e·e over pairs of unit vectors, so a positive J favours parallel spins.", "The magnons are from linear spin-wave theory without anisotropy.", "The response is on a k-mesh of 100 points, with 112 empty bands and a smearing of 0.05 eV.", "The Curie–Weiss temperature is much rougher than an ordering temperature, and can have the wrong sign where couplings compete.", "A coupling's neighbours are the number of such pairs that an atom of its first site has, on average.", "With the same couplings, quantum spins S would have mean-field and Curie–Weiss temperatures (S + 1)/S times as large as these classical ones.", "For Cr, Mn, Fe and Ni, r²SCAN's couplings are about 1.1 to 1.7 times too strong (judging by Alaei et al., arXiv:2504.15764). Classical spins order too low, which partly hides that in the temperature.", "The remaining notes are on the crystal's structure and ground state.", "Without a U, the gap in r²SCAN+rVV10 of a compound with moments on an open d shell can be several times too narrow.", "r²SCAN+rVV10 can choose the wrong magnetic order, or give one to a crystal that really has none."], "structure": {"cell": {"a": 5.894, "c": 18.845}, "sites": [["Cr", "6c", 0, 0, 0.1663], ["Si", "6c", 0, 0, 0.4414], ["S", "18f", 0.0014, 0.356, 0.4179]], "relaxed_in": "r²SCAN+rVV10", "starting_structure": "a guess, made by putting other elements into another crystal's structure, and relaxing or resizing it with learned potentials"}, "values": {"neel_temperature_K": 81, "mean_field_temperature_K": 155, "curie_weiss_temperature_K": -135, "model_keeps_the_order": true, "magnon_bandwidth_meV": 29, "fastest_magnon_speed_km_per_s": 9.9, "slowest_magnon_speed_km_per_s": 4.4, "mean_spins_with_what_they_induce_μB": {"Cr": 2.9}, "chief_couplings": [{"pair": "Cr–Cr", "distance_Å": 3.4, "neighbours": 3, "spins": "opposed", "J_meV": -12.5}, {"pair": "Cr–Cr", "distance_Å": 5.89, "neighbours": 6, "spins": "parallel", "J_meV": 0.31}, {"pair": "Cr–Cr", "distance_Å": 7.15, "neighbours": 9, "spins": "33% opposed", "J_meV": 0.22}]}, "ground_state": {"method": "r²SCAN+rVV10", "program": "dft", "energy_above_hull_meV_per_atom": 25, "magnetic_order": "antiferromagnetic"}, "notes_on_the_results": {"notes": ["In this calculation it is an insulator.", "All of one atom's couplings add up to: Cr +40.1 meV. In such a sum each counts as positive where it favours this order. The model fades them out between 7 and 14 Å, and each sum is of the faded ones, though the chief couplings are given whole. In the model, parallel spins lie 38 meV per spin above this order, with the structure held.", "In the model this order is stable against every small turn, so no spiral, canting or other order lies lower."]}, "run_times": {"this_property": ["r²SCAN single point (10 atoms, 98 k-points, spin-polarised, light settings): 12 s on 4 vCPUs (AMD EPYC).", "r²SCAN single point with exchange couplings (10 atoms, 100 k-points, spin-polarised): 79 s on 16 vCPUs (AMD EPYC).", "UppASD, classical Heisenberg Monte Carlo temperature scan with the model's ground state and spin waves (2 spins and 128 couplings per cell, supercells of some thousands of spins): 33 s on 16 vCPUs (AMD EPYC).", "Together these used 31 vCPU-minutes."]}}